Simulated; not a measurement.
{"formula": "Ba2Pu2O7", "space_group": "Imma", "property": "magnetic ground state among collinear orders", "method": {"name": "r²SCAN+U (U = 1 eV on Pu)", "program": "dft", "known_error": "Our tests don't give its error for the magnetic order of a compound of Np or Pu, and it can choose the wrong order, or give one to a crystal that really has none."}, "notes": ["The moments are spins alone, and a site's is that within a sphere whose radius is about 0.4 of its atom's shortest bond.", "A label such as Pu1 counts that element's sites, in the structure's order.", "The values with spin–orbit coupling rest on a further run, with no atom moved and the spins started along c. All the others leave it out. A small change in an actinide's spin doesn't show that the coupling matters little.", "The moments on plutonium are the spins alone, without the orbital moment, which opposes the spin and is usually as large or larger. The real moments on plutonium, and their order, may be quite different, or they may vanish."], "caution": "Some of these results are doubtful; see the notes after them.", "values": {"magnetic_order": "ferromagnetic", "kind_of_order_is_decided_in_this_method": true, "net_moment_μB_per_formula_unit": 6.0, "magnetisation_T": 0.37, "site_moments_μB": {"Pu1": 2.72, "Pu2": 2.79, "O1": -0.06, "O2": -0.07, "O3": -0.06}, "with_spin_orbit": {"sizes_of_spin_moments_μB": {"Pu": 2.58}, "net_spin_moment_μB_per_formula_unit": 5.7}, "without_it_on_the_same_k_points": {"sizes_of_spin_moments_μB": {"Pu": 2.76}, "net_spin_moment_μB_per_formula_unit": 6.0}, "list_of_orders": [{"order": "parallel spins", "energy_meV_per_magnetic_atom": 0}, {"order": "spins opposed in 1/4 of the Pu1–Pu2 pairs at 4.02 Å, none of the Pu2–Pu2 pairs at 4.08 Å and half of the Pu1–Pu1 pairs at 5.77 Å", "energy_meV_per_magnetic_atom": 4.3}, {"order": "spins opposed in 1/4 of the Pu1–Pu2 pairs at 4.02 Å, half of the Pu2–Pu2 pairs at 4.08 Å and half of the Pu1–Pu1 pairs at 5.77 Å", "energy_meV_per_magnetic_atom": 6.0}, {"order": "spins opposed in half of the Pu1–Pu2 pairs at 4.02 Å, all of the Pu2–Pu2 pairs at 4.08 Å and all of the Pu1–Pu1 pairs at 5.77 Å", "energy_meV_per_magnetic_atom": 10.5}]}, "structure": {"cell": {"a": 8.15, "b": 11.232, "c": 8.161}, "sites": [["Ba", "4a", 0, 0, 0], ["Ba", "4c", 0.25, 0.25, 0.25], ["Pu", "4b", 0, 0, 0.5], ["Pu", "4d", 0.25, 0.25, 0.75], ["O", "4e", 0, 0.25, 0.8407], ["O", "8h", 0, 0.0931, 0.2863], ["O", "16j", 0.2061, 0.1189, 0.5664]], "relaxed_in": "r²SCAN+U (U = 1 eV on Pu)", "starting_structure": "a calculated one from the Alexandria database"}, "ground_state": {"method": "r²SCAN+U", "program": "dft", "energy_above_hull_meV_per_atom": 7}, "notes_on_the_results": {"notes": ["By their coarse meshes of k-points, the list's energies can be several meV off.", "The pairs that O bridges at over 140° are Pu–O–Pu at 4.08 Å (140°).", "This is the lowest state found from 13 collinear starts. The list's distances and energies, per Pu, are from rougher runs with fewer k-points, on the structure relaxed from parallel spins. With the full k-points, and relaxed only where that promised a gain, the best other state lies 4.4 meV per Pu higher. The list leaves out further states, from +7.3 up.", "The electrons with a U may settle in several states, and this is the lowest that a search found in this cell. A run that starts from free atoms' orbitals, with high parallel spins, ends instead in another insulating state. That lies 13 meV per atom above the lowest state that a search of the orbitals finds, with both on a starting guess that a learned potential had relaxed and DFT hadn't."]}}